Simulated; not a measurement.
{"formula": "Y2MgCo5B2", "space_group": "P4/mbm", "property": "Bader charges", "method": {"name": "r²SCAN, with Bader's analysis of the density", "program": "our DFT code", "known_error": "In our tests on over 100 crystals, our DFT code's and VASP's mean charges of an element differed by 0.01 e in the median, and by about 0.3 e at most, in perchlorates, where our DFT code's match a calculation with all the electrons."}, "notes": ["Sites are numbered by element in the order of the structure's list, and are given only where an element's atoms differ by 0.05 e or more.", "A Bader charge is not an oxidation state: in a salt it's usually smaller, and in an alloy it also counts how the atoms share the space.", "Our own script averages the atoms' charges, and gives any maximum of the density on a bond between two like atoms of a non-metal or metalloid to those atoms.", "Electrons between the atoms, as in an electride, count as an atom's unless the density has a maximum there.", "The remaining notes are on the crystal's structure and ground state.", "r²SCAN puts the magnetic metals Cr, Fe and Co too low in energy beside many of their compounds, so one that has been made can seem unstable, most of all where that element is among its competing phases.", "r²SCAN can give a metal moments that are too large, or that the real one lacks, and can choose the wrong order."], "caution": "The crystal's structure or ground state is in some doubt; see the notes after the results.", "structure": {"cell": {"a": 9.218, "c": 3.035}, "sites": [["Y", "4g", 0.1781, 0.6781, 0], ["Mg", "2a", 0, 0, 0], ["Co", "2c", 0, 0.5, 0.5], ["Co", "8j", 0.0694, 0.2367, 0.5], ["B", "4g", 0.3829, 0.8829, 0]], "relaxed_in": "r²SCAN", "starting_structure": "a guess, made by putting other elements into a known structure and scaling its cell"}, "values": {"mean_charges_e": {"Y": 1.52, "Mg": 1.54, "Co": -0.67, "B": -0.61}, "charges_of_unlike_sites_e": {"Co1": -0.21, "Co2": -0.79}, "mean_basin_volumes_Å3": {"Y": 13.4, "Mg": 5.8, "Co": 15.7, "B": 9.0}}, "ground_state": {"method": "r²SCAN", "program": "our DFT code", "energy_above_hull_meV_per_atom": 150, "magnetic_order": "ferrimagnetic", "kind_of_order_is_decided_in_this_method": false}, "notes_on_the_results": {"notes": ["The remaining notes are on the crystal's structure and ground state.", "The magnetic order is undecided, since the lowest states are too close to rank with confidence."]}, "run_times": {"this_property": ["Our DFT code, r²SCAN single point with Bader charges (20 atoms, 352 k-points, spin-polarised): 4.5 min on 16 vCPUs (Intel Xeon)."]}}